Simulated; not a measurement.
{"title": "On BaF₂(111), one Ba atom takes 1 py", "sort": "ligand addition", "process": "A model of a step in thermal atomic layer etching. Materials and reagents are varied systematically, so this pair needn't be a known or workable etch.", "surface": "BaF₂(111). The reacting atom is one of the top Ba atoms, chosen for its low coordination. It starts with 7 F as neighbours, of which no F is terminal.", "notation": "Each energy is that of its equation's right side less the left, so it's negative where energy is released. What isn't in square brackets is a gas. py is pyridine.", "series": [{"series": "On fluorides and fluorinated surfaces, a metal atom takes 1 py", "what_changes": "the surface", "here": "BaF₂(111)"}, {"series": "On the (111) face of a fluorite difluoride, a metal atom takes 1 py", "what_changes": "the compound", "here": "BaF₂"}, {"series": "On BaF₂(111), one Ba atom takes 1 of a neutral base", "what_changes": "the ligand", "here": "py"}, {"series": "On BaF₂(111), one Ba atom takes one py after another", "what_changes": "their number", "here": 1}], "method": {"slab": "The slab was cut from the crystal, at r²SCAN+rVV10's lattice, as a stoichiometric and nonpolar one whose ending the learned potential PET-MAD chose. Both its sides were relaxed in r²SCAN+rVV10 before its lowest atoms were held. For this record DFT relaxed all but the 18 held atoms of the slab's 81 (Ba₂₇F₅₄), in a periodic cell of 13.07 by 13.07 Å at 60° (1.48 nm²) that is 27.5 Å high.", "dft": "Plane-wave PAW DFT in our DFT code, with a cutoff of 570 eV (around which the plane waves fade out), the Γ point alone, Gaussian smearing of 0.02 eV and a dipole correction. Each gas is one molecule in a box, at the same cutoff. Structures were converged on r²SCAN+rVV10's own forces, to 0.03 eV/Å unless a doubt says otherwise, by our optimiser, in which a learned potential only chooses the next point. Each energy is then a single point with a search for lower electronic states, magnetic ones included. The values in HSE06-D3(BJ), rev-vdW-DF2, RPBE and ωB97M-V are such single points on r²SCAN+rVV10's structures, and not those methods' own minima or saddles. RPBE has no dispersion term, so can put a state that dispersion binds, as it does a large adsorbed molecule, far too high.", "search": "Each changed surface was searched with the potential PET-MAD-S 1.6, learned from r²SCAN without spin, with D3(BJ) added, in 192 to 480 relaxations from random starts, short hot dynamics, ligands placed anew and hops of anions. Only forms in which every ligand is whole and bonded to the reacting atom, and no other metal atom has moved by over 1.6 Å, were counted. Those counts include a deeper search, from new starts and with more moves of anions, for the surface without its Ba atom and 2 F. The vacancy was also searched without the limit on moves, which gained 0.1 eV at most. Molecules' shapes and spins were searched with the learned potential OrbMol-v2. DFT relaxed the lowest one or few of each, and its own lowest is given. A lower form may exist.", "crystal": "The bulk crystal is BaF₂ in the space group Fm-3m, relaxed in r²SCAN+rVV10, with a 6×6×6 mesh of k-points."}, "known_errors": ["This sort of step hasn't been checked against measurements on surfaces.", "A search with twice the effort and another seed led DFT to a form of one of the changed surfaces over 0.1 eV lower in 11 of 46 repeated cases (by up to 1.33 eV). Those repeats were made without any deeper search. On halides, slabs with 1.5 to 2.1 times the atoms changed 12 cases' energies by 0.076 eV on average (2.1% of their mean size), and by at most 0.22. VASP, on the same structures and where it found the same total moments, changed 26 cases' energies by 0.035 eV on average (1.3% of their mean size), and by at most 0.18. A finer k-mesh changed 24 cases' energies by 0.007 eV on average (0.2% of their mean size), and by at most 0.08.", "With two or more ligands on the atom, one search alone can miss a far lower form. ", "Molecules and crystals passed our check of the changes between like cases, against measured or tabulated enthalpies, which include the vibrations that these energies lack. r²SCAN+rVV10's mean errors, with their shares of the enthalpies' mean size, were 0.17 eV (5%) for 19 sublimations of halides, 0.10 eV (9%) for 13 gaseous dimers and adducts, 0.31 eV (33%) for 9 gas reactions that each exchange two to four F for Cl (half of it from InF₃ alone) and 0.33 eV (35%) for 4 reactions that form gaseous acetylacetonates. In the first two groups its values mostly lie above the enthalpies. On r²SCAN+rVV10's structures the four shares were 4, 8, 50 and 52% in HSE06-D3(BJ); 11, 10, 39 and 46% in rev-vdW-DF2; 43, 42, 41 and 53% in RPBE; 4, 5, 35 and 24% in ωB97M-V.", "Energies are electronic ones, extrapolated to no smearing, with no zero-point, thermal or entropy terms and no spin–orbit coupling. They hold for this slab and coverage, and the slab's size wasn't varied for this case.", "These are differences between minima. No barrier was calculated, nor any decomposition of the ligands, and each gas is the one written molecule, though some would condense or form larger ones."], "values": [{"quantity": "energy to take up the last ligand", "definition": "[the starting surface] + pyridine → [the surface with 1 py on its Ba atom]", "eV": {"r²SCAN+rVV10": -0.56, "HSE06-D3(BJ)": -0.62, "rev-vdW-DF2": -0.46, "RPBE": 0.11, "ωB97M-V": -0.57}, "agreement": "The 4 methods with dispersion agree on the sign, and span 0.16 eV, or 29% of r²SCAN+rVV10's value. RPBE, without dispersion, has the opposite sign to r²SCAN+rVV10."}, {"quantity": "energy for the atom to leave with its ligands", "definition": "[the surface with 1 py on its Ba atom] → [the surface without its Ba atom and 2 F] + BaF₂(py)", "eV": {"r²SCAN+rVV10": 5.81, "HSE06-D3(BJ)": 5.75, "rev-vdW-DF2": 5.25, "RPBE": 3.66, "ωB97M-V": 6.0}, "agreement": "The 4 methods with dispersion agree on the sign, and span 0.75 eV, or 13% of r²SCAN+rVV10's value. RPBE, without dispersion, has the same sign as r²SCAN+rVV10."}, {"quantity": "energy for the atom to leave as its plain halide", "definition": "[the starting surface] → [the surface without its Ba atom and 2 F] + BaF₂", "eV": {"r²SCAN+rVV10": 5.99, "HSE06-D3(BJ)": 5.87, "rev-vdW-DF2": 5.5, "RPBE": 4.29, "ωB97M-V": 6.19}, "agreement": "The 4 methods with dispersion agree on the sign, and span 0.69 eV, or 12% of r²SCAN+rVV10's value. RPBE, without dispersion, has the same sign as r²SCAN+rVV10."}, {"quantity": "energy of the whole removal from this site", "definition": "[the starting surface] + pyridine → [the surface without its Ba atom and 2 F] + BaF₂(py)", "eV": {"r²SCAN+rVV10": 5.25, "HSE06-D3(BJ)": 5.12, "rev-vdW-DF2": 4.79, "RPBE": 3.77, "ωB97M-V": 5.43}, "agreement": "The 4 methods with dispersion agree on the sign, and span 0.64 eV, or 12% of r²SCAN+rVV10's value. RPBE, without dispersion, has the same sign as r²SCAN+rVV10."}, {"quantity": "energy of the whole removal from the bulk crystal", "definition": "[one Ba atom's share of the bulk crystal] + pyridine → BaF₂(py)", "eV": {"r²SCAN+rVV10": 3.31, "HSE06-D3(BJ)": 3.28, "rev-vdW-DF2": 2.98, "RPBE": 2.26, "ωB97M-V": 3.39}, "agreement": "The 4 methods with dispersion agree on the sign, and span 0.41 eV, or 12% of r²SCAN+rVV10's value. RPBE, without dispersion, has the same sign as r²SCAN+rVV10."}], "states": {"about": "All of these are r²SCAN+rVV10's, unless a key names another method. An atom's number is its place in the cell, and a bonded neighbour is any atom within about 1.3 times the sum of the covalent radii. A slab's gap and edges are those of the whole thin slab at its k-points, surface states and underside included, so they aren't the material's own. Where a molecule has no bound empty level, its LUMO is a state of its box. The dipole is the whole cell's, and is positive where its positive end is on top. Numbers differ from state to state. Positions are those of the reacting atom, its ligands and their bonded neighbours, or of the atoms around a vacancy, with the vacuum along +z.", "each": [{"state": "the starting surface", "formula": "Ba₂₇F₅₄", "bonded_neighbours_Å": {"Ba26": "F46 2.64, F64 2.64, F66 2.64, F72 2.64, F37 2.67, F51 2.67, F59 2.68"}, "bonds_that_tie_it_to_the_surface_Å": {"Ba26": [2.64, 2.64, 2.64, 2.64, 2.67, 2.67, 2.68]}, "bader_charges_e": {"Ba26": 1.72}, "gap_eV": {"r²SCAN+rVV10": 6.94, "HSE06-D3(BJ)": 7.97}, "band_edges_from_the_vacuum_eV": {"r²SCAN+rVV10": {"highest_filled": -7.68, "lowest_empty": -0.74}, "HSE06-D3(BJ)": {"highest_filled": -8.71, "lowest_empty": -0.74}}, "dipole_e_Å": 0.0, "positions_Å": "Ba26 4.36 7.55 13.90; F37 2.18 8.80 12.99; F46 4.36 7.55 11.26; F51 6.54 8.80 12.99; F59 4.36 5.03 12.99; F64 4.36 10.06 14.69; F66 2.18 6.29 14.70; F72 6.53 6.29 14.69"}, {"state": "the surface with 1 py on its Ba atom", "formula": "Ba₂₇C₅H₅NF₅₄", "other_starts_relaxed_by_dft_lie_higher_by_eV": [0.03], "bonded_neighbours_Å": {"Ba26": "F64 2.65, F72 2.65, F37 2.66, F51 2.68, F46 2.70, F66 2.72, F59 2.72, N82 3.24"}, "bonds_that_tie_it_to_the_surface_Å": {"Ba26": [2.65, 2.65, 2.66, 2.68, 2.7, 2.72, 2.72]}, "ligands'_bonds_to_metal_atoms_Å": ["py: N82–Ba26 3.24"], "rise_from_its_starting_place_Å": 0.1, "bader_charges_e": {"Ba26": 1.72, "N82": -1.26, "sum over the ligands": 0.01}, "gap_eV": {"r²SCAN+rVV10": 4.67, "HSE06-D3(BJ)": 5.87}, "band_edges_from_the_vacuum_eV": {"r²SCAN+rVV10": {"highest_filled": -6.49, "lowest_empty": -1.82}, "HSE06-D3(BJ)": {"highest_filled": -7.3, "lowest_empty": -1.43}}, "dipole_e_Å": 0.32, "positions_Å": "Ba26 4.39 7.57 14.00; F37 2.17 6.29 14.73; F46 4.37 7.55 11.30; F51 6.54 8.81 13.01; F59 4.35 5.03 13.01; F64 4.30 10.14 14.63; F66 2.18 8.80 13.01; F72 6.57 6.20 14.63; N82 6.03 8.51 16.63; C83 7.08 7.80 17.05; C84 8.08 8.32 17.86; C85 7.99 9.65 18.27; C86 6.89 10.39 17.87; C87 5.94 9.78 17.05; H88 7.12 6.78 16.69; H89 8.92 7.70 18.16; H90 8.75 10.09 18.90; H91 6.76 11.42 18.17; H92 5.07 10.32 16.70"}, {"state": "pyridine", "formula": "C₅H₅N", "bader_charges_e": {"N1": -1.24}}, {"state": "the surface without its Ba atom and 2 F", "formula": "Ba₂₆F₅₂", "other_starts_relaxed_by_dft_lie_higher_by_eV": [0.3, 0.53], "bonded_neighbours_Å": {"F36": "Ba22 2.51, Ba24 2.61, Ba5 2.62", "F50": "Ba20 2.52, Ba26 2.61, Ba12 2.62", "F58": "Ba25 2.57, Ba19 2.57, Ba16 2.67", "F45": "Ba16 2.54, Ba5 2.54, Ba12 2.54", "F62": "Ba24 2.49, Ba26 2.49", "Ba22": "F36 2.51, F52 2.56, F28 2.57, F65 2.59, F43 2.64, F67 2.64", "Ba20": "F50 2.52, F52 2.55, F51 2.57, F64 2.59, F69 2.64, F67 2.64", "Ba25": "F56 2.52, F61 2.56, F58 2.57, F63 2.59, F66 2.63, F43 2.64"}, "gap_eV": {"r²SCAN+rVV10": 5.94, "HSE06-D3(BJ)": 6.9}, "dipole_e_Å": 0.22, "positions_Å": "Ba20 8.79 7.68 13.81; Ba22 13.00 7.68 13.81; Ba25 15.29 3.61 13.82; F36 15.06 8.87 12.99; F45 17.43 7.53 10.93; F50 6.73 8.87 12.99; F58 17.43 4.80 13.03; F62 17.43 10.73 15.13"}, {"state": "BaF₂(py)", "formula": "BaC₅H₅NF₂", "bonded_neighbours_Å": {"Ba1": "F2 2.23, F3 2.27, N4 2.88"}, "bader_charges_e": {"Ba1": 1.62, "F2": -0.83, "F3": -0.83, "N4": -1.31}, "homo_lumo_gap_eV": {"r²SCAN+rVV10": 4.11, "HSE06-D3(BJ)": 5.52}, "positions_Å": "Ba1 8.18 6.45 7.46; F2 6.07 6.40 6.73; F3 8.60 6.37 9.68; N4 8.97 9.18 7.94; C5 9.27 9.32 9.24; C6 9.62 10.54 9.81; C7 9.65 11.66 9.00; C8 9.34 11.53 7.65; C9 9.01 10.28 7.17; H10 9.21 8.40 9.83; H11 9.85 10.59 10.86; H12 9.92 12.63 9.41; H13 9.35 12.39 6.99; H14 8.75 10.14 6.13"}, {"state": "BaF₂", "formula": "BaF₂", "bonded_neighbours_Å": {"Ba1": "F3 2.21, F2 2.21"}, "bader_charges_e": {"Ba1": 1.63, "F3": -0.81}}]}, "run_times": ["r²SCAN+rVV10 relaxation in our DFT code, with the learned potential PET-MAD choosing the steps, 9 runs (78 to 92 atoms): 27 to 72 s each on 16 vCPUs (AMD EPYC).", "r²SCAN+rVV10 single point in our DFT code, with a search for lower electronic states, 9 runs (78 to 92 atoms): 38 to 185 s each on 16 vCPUs (AMD EPYC, AMD EPYC 9755, Intel Xeon 6975P-C).", "search for low forms with the learned potential PET-MAD and D3(BJ), 5 runs (78 to 92 atoms): 840 to 1,359 s each on 16 vCPUs (AMD EPYC, Intel Xeon).", "search for low forms with the learned potential PET-MAD and D3(BJ) (81 atoms): 1,353 s on 32 vCPUs (AMD EPYC).", "rev-vdW-DF2 single point in our DFT code, with a search for lower electronic states, 4 runs (78 to 92 atoms): 28 to 101 s each on 16 vCPUs (AMD EPYC, Intel Xeon).", "RPBE single point in our DFT code, with a search for lower electronic states, 4 runs (78 to 92 atoms): 19 to 75 s each on 16 vCPUs (AMD EPYC, Intel Xeon).", "HSE06-D3(BJ) single point in our DFT code, with a search for lower electronic states, 2 runs (78 to 81 atoms): 11 to 14 s each on one H200.", "ωB97M-V single point in our DFT code, with a search for lower electronic states, 3 runs (78 to 81 atoms): 24 to 29 s each on one H200.", "HSE06-D3(BJ) single point in our DFT code, with a search for lower electronic states (92 atoms): 416 s on 16 vCPUs (Intel Xeon).", "ωB97M-V single point in our DFT code, with a search for lower electronic states (92 atoms): 1,300 s on 16 vCPUs (Intel Xeon 6975P-C).", "search for a molecule's low forms with the learned potential OrbMol-v2, 3 runs (3 to 14 atoms): 9 to 45 s each on 8 vCPUs (AMD EPYC, Intel Xeon).", "r²SCAN+rVV10 relaxation of a molecule in our DFT code, with the learned potential OrbMol-v2 choosing the steps, 3 runs (3 to 14 atoms): 15 to 208 s each on 16 vCPUs (AMD EPYC).", "r²SCAN+rVV10 single point of a molecule in our DFT code, with a search for lower electronic states, 3 runs (3 to 14 atoms): 32 to 109 s each on 8 vCPUs (AMD EPYC).", "rev-vdW-DF2 single point of a molecule in our DFT code, with a search for lower electronic states, 3 runs (3 to 14 atoms): 19 to 49 s each on 8 vCPUs (AMD EPYC).", "RPBE single point of a molecule in our DFT code, with a search for lower electronic states, 3 runs (3 to 14 atoms): 9 to 29 s each on 8 vCPUs (AMD EPYC, AMD EPYC 9755).", "HSE06-D3(BJ) single point of a molecule in our DFT code, with a search for lower electronic states, 2 runs (3 to 11 atoms): 23 to 37 s each on 8 vCPUs (AMD EPYC).", "ωB97M-V single point of a molecule in our DFT code, with a search for lower electronic states, 2 runs (3 to 11 atoms): 58 to 92 s each on 8 vCPUs (AMD EPYC).", "HSE06-D3(BJ) single point in our DFT code, with a search for lower electronic states (78 atoms): 15 s on one H100.", "HSE06-D3(BJ) single point of a molecule in our DFT code, with a search for lower electronic states (14 atoms): 67 s on 16 vCPUs (AMD EPYC 9755).", "ωB97M-V single point of a molecule in our DFT code, with a search for lower electronic states (14 atoms): 147 s on 16 vCPUs (AMD EPYC).", "r²SCAN+rVV10 single point of the bulk crystal in our DFT code, with a search for lower electronic states (3 atoms): 4 s on 16 vCPUs (AMD EPYC).", "rev-vdW-DF2 single point of the bulk crystal in our DFT code, with a search for lower electronic states (3 atoms): 3 s on 16 vCPUs (AMD EPYC).", "RPBE single point of the bulk crystal in our DFT code, with a search for lower electronic states (3 atoms): 4 s on 16 vCPUs (AMD EPYC).", "HSE06-D3(BJ) single point of the bulk crystal in our DFT code, with a search for lower electronic states (3 atoms): 32 s on 16 vCPUs (AMD EPYC).", "ωB97M-V single point of the bulk crystal in our DFT code, with a search for lower electronic states (3 atoms): 19 s on one H200."]}